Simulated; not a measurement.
{"formula": "Na2UTe2O10", "space_group": "C2/m", "property": "surface energy and band edges", "of": {"face": "(1 0 0)", "termination": "Na, with O at 0.96 Å beneath it as cut"}, "method": {"name": "r²SCAN on a slab, with HSE06 for the band edges that are marked so", "program": "dft", "known_error": "In our tests on ten faces, ionisation energies were on average 0.4 eV off in HSE06 and 0.8 in r²SCAN, and up to 1.1 and 1.7 too low (MgO), and seven faces' affinities 0.3 and 0.4 eV off on average, and up to 0.9 and 1.2; the surface energy is untested."}, "notes": ["The cut isn't flat, but goes round some atoms.", "The cut breaks 24.0 Na–O (2.42 to 2.82 Å) bonds per nm², for the two new faces together.", "The slab is bare and stoichiometric. A learned potential (PET-OMat) chose its cut and starting positions, from which r²SCAN relaxed it, with its middle held. A reconstruction may have been missed.", "The remaining notes are on the crystal's structure and ground state.", "Where empty 5f levels set the gap, that in r²SCAN can be far narrower than a hybrid functional's, and we haven't tested it against measurement.", "With spin–orbit coupling a gap in r²SCAN is usually too narrow, so it needn't be nearer the real one than the gap without."], "values": {"surface_energy_J_per_m2": 0.36, "ionisation_energy_eV": 5.52, "electron_affinity_eV": 3.11, "ionisation_energy_hse06_eV": 6.39, "electron_affinity_hse06_eV": 2.45, "gap_at_face_eV": 2.41, "tensile_surface_stress_averaged_over_directions_N_per_m": -0.7, "outer_atoms_move_out_from_slab_middle_A": {"Na": -0.4}}, "structure": {"cell": {"a": 12.559, "b": 3.894, "c": 8.565, "beta": 91.88}, "sites": [["Na", "4i", 0.282, 0, 0.2128], ["U", "2a", 0, 0, 0], ["Te", "4i", 0.4337, 0, 0.6477], ["O", "4i", 0.0486, 0, 0.3109], ["O", "4i", 0.1435, 0, 0.9816], ["O", "4i", 0.2943, 0, 0.693], ["O", "4i", 0.416, 0, 0.422], ["O", "4i", 0.4997, 0, 0.8544]], "relaxed_in": "r²SCAN", "starting_structure": "a calculated one from the Open Quantum Materials Database", "slab": {"atoms": 45, "thickness_A": 18.8, "surface_cell": {"a": 3.89, "b": 8.57, "gamma": 90.0}}}, "ground_state": {"method": "r²SCAN", "program": "dft", "energy_above_hull_meV_per_atom": 28, "magnetic_order": "none"}, "notes_on_the_results": {"notes": ["The band edges in HSE06 rest on its gap for the crystal, of 3.94 eV. Spin–orbit coupling, which is left out, may narrow this gap, as it does those of UO₃'s forms by 0.4 to 1.0 eV (Wei et al., 2025). Without it, HSE06's gaps for four of those are 0.3 to 1.3 eV wider than the measured ones. A uranyl group also absorbs light from about 2.5 eV (Skrodzki et al., 2018, Sci. Rep. 8, 11629), by an excitation within the group, which a band gap leaves out.", "The values leave out spin–orbit coupling, which takes the crystal's gap from 2.41 to 2.19 eV, and can move both band edges."]}, "run_times": {"this_property": ["The learned potential PET-OMat, first guess at the structure, which DFT may not use (15 atoms): 13 s on 4 vCPUs (Intel Xeon).", "The learned potential PET-OMat, screening and relaxations of candidate slabs, 3 runs (at most 128 atoms): from 2.4 min (1 face) to 14 min (14 faces) on 16 vCPUs (AMD EPYC), summing to 20 min.", "r²SCAN relaxation in a fixed cell, 6 runs (cell with vacuum): from 20 s (30 atoms, 10 k-points, 6 steps) to 47 s (60 atoms, 10 k-points, 8 steps) on 16 vCPUs (AMD EPYC), summing to 3.3 min.", "r²SCAN single point, 6 runs (cell with vacuum): from 15 s (30 atoms, 18 k-points) to 31 s (60 atoms, 12 k-points) on 16 vCPUs (AMD EPYC), summing to 2.2 min.", "r²SCAN single point, 6 runs: from 14 s (15 atoms, 72 k-points) to 63 s (45 atoms, 8 k-points, cell with vacuum) on 4 vCPUs, summing to 2.8 min.", "r²SCAN single point with band energies, 3 runs (cell with vacuum): from 39 s (45 atoms, 18 k-points, bands at 26 k-points) to 52 s (45 atoms, 36 k-points, bands at 32 k-points) on 16 vCPUs (AMD EPYC), summing to 2.3 min.", "r²SCAN single point with band energies (15 atoms, 48 k-points, bands at 1 k-point): 10 s on 4 vCPUs (AMD EPYC).", "HSE06 single point with band energies (15 atoms, 48 k-points, bands at 3 k-points): 82 s on 16 vCPUs (AMD EPYC).", "HSE06 single point, 3 runs (8 k-points, cell with vacuum): from 3.4 min (30 atoms) to 22 min (45 atoms) on 16 vCPUs (AMD EPYC), summing to 32 min.", "Together these used 16 vCPU-hours.", "These runs were for 3 cuts of its faces together."]}}